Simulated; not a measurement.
{"formula": "AlICl6", "space_group": "P2_1", "property": "point defect", "of": {"defect": "Se on Cl's site", "site": ["Cl", "2a", 0.3053, 0.714, 0.4681]}, "method": {"name": "r²SCAN+rVV10 supercell at one k-point, searched from several starting structures in PBEsol, corrected for its size, and set against HSE06's band edges", "program": "VASP 6.6.1, with our DFT code for the band edges and the permittivity, and pydefect 0.10.1 for the correction", "known_error": "Twenty-four acceptors' levels were 0.26 eV from measured ones on average, and mostly too deep, and localised holes were up to 0.8 eV too deep; formation energies were 0.5 eV off for Schottky and Frenkel pairs, nearly all in halides, and a like calculation of neutral oxygen vacancies was 0.8 eV off."}, "notes": ["The remaining notes are on the crystal's structure and ground state.", "The gap of a halide in r²SCAN+rVV10 is typically 25 to 35% too narrow, by our tests.", "With spin–orbit coupling a gap in r²SCAN+rVV10 is usually too narrow, so it needn't be nearer the real one than the gap without."], "caution": "Some of these results are doubtful; see the notes after them.", "values": {"host_band_gap_eV": 3.42, "stable_charges": [0, -1], "further_charges_may_be_stable": true, "transition_levels": [{"charges": "0/-1", "above_valence_band_eV": 2.1, "below_conduction_band_eV": 1.33, "kind": "hole localised at the defect"}], "formation_energy_with_fermi_level_at_valence_band_top_eV": {"0": 2.82, "-1": 4.91}, "formation_energy_with_fermi_level_in_mid_gap_eV": 2.82, "growth_for_these_energies": {"chemical_potentials_from_elements_at_0_K_eV": {"Se": -2.17, "Cl": -0.12}, "in_equilibrium_with": ["the phases into which the crystal would decompose, in its place", "I₂ gas at 1000 K and 1 bar", "solid AlCl₃ from the Materials Project", "solid AlSeCl₇ from the Materials Project"]}, "unpaired_electrons": {"0": 1, "-1": 0}, "capture_of_a_carrier": {"charge_before": 0, "captures": "electron", "zero_phonon_line_eV": 1.33, "relaxation_energy_eV": 0.76, "mean_phonon_energy_meV": 29, "huang_rhys_factor": 25.9, "classical_barrier_to_nonradiative_capture_eV": 0.11, "emission_peak_if_radiative_eV": 0.57, "emission_width_at_300_K_eV": 0.49}}, "structure": {"cell": {"a": 6.052, "b": 10.849, "c": 6.981, "beta": 97.88}, "sites": [["Al", "2a", 0.0867, 0, 0.0215], ["I", "2a", 0.4856, 0.3422, 0.3062], ["Cl", "2a", 0.1888, 0.1272, 0.8224], ["Cl", "2a", 0.1932, 0.8138, 0.9521], ["Cl", "2a", 0.1998, 0.04, 0.315], ["Cl", "2a", 0.2005, 0.3868, 0.4915], ["Cl", "2a", 0.2778, 0.4924, 0.0007], ["Cl", "2a", 0.3053, 0.714, 0.4681]], "relaxed_in": "r²SCAN+rVV10", "starting_structure": "a measured one from the Crystallography Open Database"}, "ground_state": {"method": "r²SCAN+rVV10", "program": "our DFT code", "energy_above_hull_meV_per_atom": 9, "magnetic_order": "none"}, "notes_on_the_results": {"notes": ["Charges from +1 to −1 were calculated, in a supercell of 48 atoms whose images lie 9.8 Å apart. There, at one k-point, VASP relaxed ten defect structures with PBEsol, and then, with r²SCAN+rVV10, the best at each charge that the defect held. A relaxation stops, often at its first step in the second functional, once it is predicted to gain under 4 meV more in the first or 8 meV in the second, and that gain is counted. One that runs out of steps may have up to 50 meV left. The size correction (after Kumagai and Oba) uses a static permittivity of 4.1 to 7.1 by axis. Of three sites it is on the one that is lowest at a charge of −1, by 1.02 and 1.11 eV in PBEsol. Its other charges were started only there, and on another site its levels may differ. Of the six sites that Cl has, only three were calculated.", "Aligned by the mean electrostatic potential, HSE06's valence-band top lies 0.61 eV below r²SCAN+rVV10's, and its conduction-band bottom 0.29 eV above r²SCAN+rVV10's, whose gap is 2.52 eV with the supercell's settings. These values leave out spin–orbit coupling, which narrows the ground state's gap by 0.12 eV. Unless it is said below, a deep level stays put while those edges move, so its depth changes by that edge's shift.", "At the level (0/−1) the hole is localised on and around one I (one with 1 Cl neighbour). Its energy is taken from the orbital that it empties, in the distorted cell with that orbital filled, since r²SCAN would spread it out, and moves with the valence-band top from r²SCAN to HSE06. It isn't known whether the defect can turn positive, since no starting structure put a second hole into the first one's distortion.", "At a charge of −1, it has 1 Cl at 2.15 Å and 1 I at 2.47 Å, where Cl had 1 I at 2.34 Å, and lies 0.5 Å off the site, and one Cl atom has moved 1.8 Å towards the defect's site. At a charge of 0 the defect has the localised hole. 56% of its orbital is on one I, with 36% in all on two Cl nearby. The I's bond to Cl, of 2.34 Å, shortens by 0.03 Å. Of the atoms that hold it, one Cl and one I close from 3.49 to 2.99 Å.", "By these energies the crystal can't form from Cl₂ and I₂ at 1000 K and 1 bar (−1.20 eV for Cl and −1.06 eV for I), so, of the growths that its competing phases allow, the one that needs the least of those gases is taken, whether or not it is the best. These energies put the crystal 9 meV per atom above its competing phases, which is within the functional's error, so the chemical potentials are those at which those phases coexist.", "At a charge of 0 the defect can capture an electron from the conduction-band bottom, which frees 1.33 eV. The atoms then move, by 7.6 amu^½ Å in mass-weighted distance, and give 0.76 eV to phonons, so the emission peaks at 0.57 eV. Of that relaxation, 0.27 eV is the correction for the cell's size, mostly for the ions' polarisation beyond it. The motion and its forces are only those within the cell. By the forces that set off that motion, the phonons' mean energy is 29 meV, and so the Huang–Rhys factor is 26. That makes the band 0.35 eV wide at half its height in the cold, and 0.49 eV at 300 K. The two states' parabolas cross 0.11 eV up, which is the classical barrier to capture without light. Any error in HSE06's gap passes into these energies. Stiff modes rule the phonons' mean energy, so the Huang–Rhys factor is a lower bound. The electron is taken from its band's edge, though by this method it first traps itself in this crystal, by 1.33 eV, which would lower the zero-phonon line by as much. In our tests in GaN, this method's emission peaks were 0.15 to 0.9 eV too low.", "At a charge of +1, r²SCAN+rVV10's own state would be stable. It is left out, since this method can't put a further hole's energy on the same footing as the trapped first one's, so the defect may well turn positive.", "These further numbers aren't settled. A state at a charge of +1 isn't counted, since this method can't put a further, loosely held hole on the same footing as the trapped first one. If it is counted, then by r²SCAN+rVV10's own states, at +1, 0 and −1, without the trapped one, (+1/0) lies 0.70 eV above the valence-band top.", "By this method a hole also traps itself in the perfect crystal, by perhaps 0.22 eV, so no more than the rest of its depth binds it to the defect.", "By this method, the last electron at a charge of −1 is bound hardly more deeply, if at all, than one that traps itself in the perfect crystal, which gains 1.33 eV with its self-interaction avoided. So it may belong or pass to the host, and that charge may not be stable. Only the nearest neighbours are listed, so longer bonds may be left out. HSE06 often makes so wide a gap too narrow, by a few tenths of an eV or, in the widest, by over 2 eV, so levels may lie further from one edge or both than is given, and one just inside the true gap may be missed. The edges' error also passes into the formation energies of charged states, and of those with a shallow or localised carrier."]}, "run_times": {"this_property": ["Our DFT code, r²SCAN single point (16 atoms, 24 k-points): 13 s on 4 vCPUs (Intel Xeon).", "Our DFT code, r²SCAN single point (16 atoms, 90 k-points): 26 s on 16 vCPUs (Intel Xeon).", "Our DFT code, r²SCAN single point with band energies (16 atoms, 24 k-points, bands at 79 k-points): 21 s on 16 vCPUs (Intel Xeon).", "Our DFT code, r²SCAN single point with band energies, 2 runs (16 atoms): 25 s (48 k-points, bands at 4 k-points) and 28 s (24 k-points, bands at 15 k-points) on 4 vCPUs (Intel Xeon).", "Our DFT code, HSE06 single point with band energies (16 atoms, 24 k-points, bands at 3 k-points): 2.2 min on 16 vCPUs (Intel Xeon).", "Our DFT code, r²SCAN DFPT Γ-point phonons, permittivity and Born charges with their ground state (16 atoms, 40 k-points, 192-point k-mesh for the field's response in a reduced basis): 22 min on 16 vCPUs (Intel Xeon).", "pydefect, finite-size charge corrections, 14 runs: 2 to 3 s each on 4 vCPUs, summing to 34 s.", "Its runs, timed or not, include those on the perfect crystal, and any on an element, but not those behind its hull of competing phases."]}}